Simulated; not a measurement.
{"formula": "K3NaMg2F9", "space_group": "P-3m1", "property": "relaxed structure and formation energy", "method": {"name": "r²SCAN", "program": "dft", "known_error": "On oxides and halides in our tests, it missed measured formation enthalpies by 0.07 eV per atom and volumes by 1% on average. Its competing phases and elements may have used any of our builds. Put on one zero, their energies agreed within 0.13 meV per atom in nine of ten, but about one magnetic run in fifty ended in another state."}, "notes": ["A learned potential took the relaxation's first steps, and DFT finished it. No distortion of lower symmetry was looked for, except any that an order of spins or orbitals brings, so the crystal may be unstable against one.", "The hull is built from a list of measured and predicted phases of these elements, in the same method. Most of those were relaxed by a learned potential and then loosely by DFT, which in a few left the potential's cell as it was.", "The states at the Fermi level are averaged over about 0.1 eV.", "A label such as K1 counts that element's sites, in the structure's order.", "The formation energy is relative to bcc K, bcc Na, hcp Mg and F₂ molecules.", "Our list of phases has no other structure of this formula, so none was compared.", "r²SCAN can give a metal moments that are too large, or that the real one lacks, and can choose the wrong order."], "caution": "Some of these results are doubtful; see the notes after them.", "structure": {"cell": {"a": 5.735, "c": 7.192}, "sites": [["K", "1a", 0, 0, 0], ["K", "2d", "1/3", "2/3", 0.344], ["Na", "1b", 0, 0, 0.5], ["Mg", "2d", "1/3", "2/3", 0.8479], ["F", "3e", 0.5, 0, 0], ["F", "6i", 0.176, 0.824, 0.6838]], "relaxed_in": "r²SCAN", "before_relaxation": {"source": "a calculated one from the Alexandria database", "space_group": "P-3m1", "cell": {"a": 5.851, "c": 7.324}, "sites": [["K", "1a", 0, 0, 0], ["K", "2d", "1/3", "2/3", 0.3451], ["Na", "1b", 0, 0, 0.5], ["Mg", "2d", "1/3", "2/3", 0.8485], ["F", "3e", 0.5, 0, 0], ["F", "6i", 0.1766, 0.8234, 0.6845]]}}, "values": {"formation_energy_eV_per_atom": -3.145, "energy_above_hull_meV_per_atom": 43, "cohesive_energy_eV_per_atom": 4.14, "band_gap_eV": 0.0, "states_at_fermi_level_per_eV_per_atom": 0.69, "unenhanced_sommerfeld_coefficient_mJ_per_K2_per_mol_of_atoms": 1.62, "density_g_per_cm3": 2.92, "volume_Å3_per_atom": 13.66, "magnetic_order": "ferromagnetic", "kind_of_order_is_decided_in_this_method": false, "net_moment_μB_per_formula_unit": 1.0, "dimensions_of_bonding": 3, "is_polar": false, "nearest_neighbours_Å": {"Mg–F": 1.96, "Na–F": 2.19, "K–F": 2.87}, "neighbours": {"K1": "12 F at 2.87 Å [KF₁₂ cuboctahedron]", "K2": "12 F (6 at 2.88, 3 at 2.90 and 3 at 2.98 Å) [KF₁₂ cuboctahedron]", "Na": "6 F at 2.19 Å [NaF₆ octahedron]", "Mg": "6 F (3 at 1.96 and 3 at 1.98 Å) [MgF₆ octahedron]", "F1": "2 Mg at 1.98 Å (180° apart) and 4 K (2 at 2.87 and 2 at 2.98 Å)", "F2": "1 Mg at 1.96 Å, 1 Na at 2.19 Å and 4 K (1 at 2.87, 2 at 2.88 and 1 at 2.90 Å)"}, "shortest_distances_of_other_pairs_Å": {"K–Mg": 3.49, "K–Na": 3.5, "Mg–Mg": 3.97, "K–K": 4.0}, "lowest_mixture_of_other_formulas": [{"formula": "KMgF3", "space_group": "Pm-3m", "share_of_atoms": 0.667, "formation_energy_eV_per_atom": -3.577, "structure_is_from": "the Materials Project"}, {"formula": "KF2", "space_group": "I4/mmm", "share_of_atoms": 0.2, "formation_energy_eV_per_atom": -2.048, "structure_is_from": "our own calculations"}, {"formula": "NaF", "space_group": "Fm-3m", "share_of_atoms": 0.133, "formation_energy_eV_per_atom": -2.951, "structure_is_from": "the Materials Project"}], "energy_above_that_mixture_meV_per_atom": 43}, "notes_on_the_results": {"notes": ["Through its 6 F, Na shares corners with 6 Mg. Through its 6 F, Mg shares corners with 3 Na and 3 Mg (Mg–F–Mg 180°). That count leaves out K.", "The magnetic order is undecided, since a rougher run with opposed spins, which are slight within the atomic spheres, ended near or below parallel spins and wasn't followed up.", "Its Fermi level lies about 0.1 eV below a gap of about 8.0 eV, with 1 hole between them for every 15 atoms. The crystal's carriers and moments are those of holes in its anions' p bands. A functional without exact exchange spreads such holes too far, and so can a hybrid on the same symmetric structure. A real crystal would probably trap them, on single anions or in bonds between two, and not be a magnetic metal."]}, "run_times": {"relaxation_and_ground_state": ["The learned potential PET-MAD, first guess at the structure, which DFT may not use (15 atoms): 16 s on 4 vCPUs (AMD EPYC).", "r²SCAN single point, 6 runs (15 atoms): from 5 s (100 k-points, light settings) to 19 s (100 k-points, spin-polarised, light settings) on 4 vCPUs, summing to 63 s.", "r²SCAN single point, 8 runs: from 4 s (15 atoms, 525 k-points) to 25 s (15 atoms, 100 k-points, spin-polarised, light settings) on 16 vCPUs, summing to 89 s.", "r²SCAN relaxation, 3 runs (15 atoms): from 10 s (243 k-points, 4 steps) to 15 s (525 k-points, 4 steps) on 16 vCPUs (Intel Xeon), summing to 36 s.", "r²SCAN single point with band energies, 2 runs (15 atoms, 525 k-points, spin-polarised): 12 s (bands at 6 k-points) and 26 s (bands at 131 k-points) on 16 vCPUs (Intel Xeon).", "Together these used 49 vCPU-minutes."]}}